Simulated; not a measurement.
{"formula": "Ca3Mg7Ir4", "space_group": "C2/m", "property": "Mössbauer parameters", "of": {"nucleus": "193Ir"}, "method": {"name": "r²SCAN", "program": "dft", "known_error": "These runs use's own PAW data, which differ from the ground state's."}, "notes": ["Spin–orbit coupling is left out, which can move the gradients at and beside Ir. In our tests it moved some heavy elements' by next to nothing, and Bi's in Bi₂Se₃ by over half."], "structure": {"cell": {"a": 16.059, "b": 4.311, "c": 10.284, "beta": 125.7}, "sites": [["Ca", "2a", 0, 0, 0], ["Ca", "4i", 0.3063, 0, 0.289], ["Mg", "2c", 0, 0, 0.5], ["Mg", "4i", 0.1697, 0, 0.4197], ["Mg", "4i", 0.3133, 0, 0.9814], ["Mg", "4i", 0.4877, 0, 0.7246], ["Ir", "4i", 0.1029, 0, 0.812], ["Ir", "4i", 0.3284, 0, 0.7321]], "relaxed_in": "r²SCAN", "starting_structure": "a calculated one from the Alexandria database"}, "values": {"sites": {"Ir1": {"isomer_shift_mm_per_s": 1.42, "quadrupole_splitting_mm_per_s": -1.01, "Vzz_1e21_V_per_m2": -6.3, "asymmetry": 0.51, "Vzz_axis": "at 25° to its shortest bond (to Mg)"}, "Ir2": {"isomer_shift_mm_per_s": 1.61, "quadrupole_splitting_mm_per_s": -1.14, "Vzz_1e21_V_per_m2": -7.36, "asymmetry": 0, "Vzz_axis": "at 66° to its shortest bond (to Mg)"}}, "mean_isomer_shift_mm_per_s": 1.51}, "ground_state": {"method": "r²SCAN", "program": "dft", "energy_above_hull_meV_per_atom": 69, "magnetic_order": "none"}, "notes_on_the_results": {"notes": ["The parameters are for atoms at rest. Velocities are for the γ ray of 73 keV. The splitting has the sign of eQVzz, for the ground level's tabulated quadrupole moment Q of +751 mb (Stone, IAEA, INDC(NDS)-0833, 2021). A site's number counts its element's sites in the structure's order.", "By Löwdin's projections in the DFT code, Ir1's d orbitals hold 8.76 electrons, and dxy + dx²−y² − (dxz + dyz)/2 − dz² is +0.03, with z along the axis of Vzz; Ir2's d orbitals hold 8.75 electrons, and dxy + dx²−y² − (dxz + dyz)/2 − dz² is 0.00, with z along the axis of Vzz. These counts move charge from anions to cations, so they compare only between sites with like neighbours, and to about 0.03 electron. A positive imbalance makes Vzz more positive, but uneven p orbitals, which aren't counted, often outweigh it.", "The isomer shift is against Ir metal, from the density at the nucleus by a straight line that is fitted to the measured shifts of 7 sites. So few sites make the known error itself unsure, and five of them are complex ions, which we calculated in salts of our own choice."]}, "run_times": {"this_property": ["r²SCAN single point with electric field gradients (14 atoms, 675 k-points): 47 s on 16 vCPUs (Intel Xeon).", "r²SCAN single point with electric field gradients on a coarser k-mesh as a check (14 atoms, 324 k-points): 1.8 min on 4 vCPUs (Intel Xeon).", "r²SCAN single point (14 atoms, 324 k-points): 14 s on 16 vCPUs (AMD EPYC).", "Together these used 24 vCPU-minutes."]}}